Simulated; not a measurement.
{"formula": "LaRh2Sb2", "space_group": "P4/nmm", "property": "electric field gradients and quadrupole couplings", "method": {"name": "r²SCAN", "program": "dft", "known_error": "In our tests on 74 crystals, none a known magnet or with a U, 83 quadrupole couplings lay typically 10% from the measured ones, but small ones can be far off, and in four salts with nearly degenerate d orbitals Fe's Mössbauer splittings were mostly 1.6 to 3 times too large."}, "notes": ["The gradients are for atoms at rest. Vzz is the tensor's principal value of largest size. A coupling is the size of eQVzz/h, for the isotope's tabulated quadrupole moment Q (Stone, IAEA, INDC(NDS)-0833, 2021). A site's number counts its element's sites in the structure's order.", "Spin–orbit coupling is left out, which can move the gradients at and beside Sb. In our tests it moved some heavy elements' by next to nothing, and Bi's in Bi₂Se₃ by over half.", "The gradients are those of the magnetic state, whose order, uneven filling of the orbitals or slight distortion can give a site a gradient or an asymmetry that the structure's symmetry forbids. Where it makes a site's atoms differ, the largest is given. An NQR line leaves out the hyperfine field of that order, which would split it.", "The remaining notes are on the crystal's structure and ground state.", "The magnetic orders were compared without spin–orbit coupling, which is strong on Rh, and can change which is lowest."], "caution": "Some of these results are doubtful; see the notes after them.", "structure": {"origin_choice": 2, "cell": {"a": 4.568, "c": 10.447}, "sites": [["La", "2c", 0.25, 0.25, 0.2473], ["Rh", "2a", 0.75, 0.25, 0], ["Rh", "2c", 0.25, 0.25, 0.6207], ["Sb", "2b", 0.75, 0.25, 0.5], ["Sb", "2c", 0.25, 0.25, 0.8692]], "relaxed_in": "r²SCAN", "starting_structure": "a calculated one, made by putting other elements into a structure from the Materials Project or the Crystallography Open Database and relaxing it with the learned potential PET-OMat"}, "values": {"sites": {"La": {"Vzz_1e21_V_per_m2": 1.76, "asymmetry": 0.0, "isotope": "139La", "quadrupole_coupling_size_MHz": 8.75, "highest_NQR_line_MHz": 1.88}, "Rh1": {"Vzz_1e21_V_per_m2": -5.28, "asymmetry": 0.0}, "Rh2": {"Vzz_1e21_V_per_m2": -2.59, "asymmetry": 0.0}, "Sb1": {"Vzz_1e21_V_per_m2": -15.5, "asymmetry": 0.0, "Vzz_axis": "along c", "isotope": "121Sb", "quadrupole_coupling_size_MHz": 203, "highest_NQR_line_MHz": 61.0}, "Sb2": {"Vzz_1e21_V_per_m2": -2.15, "asymmetry": 0.0, "Vzz_axis": "along c (towards a neighbouring Rh)", "isotope": "121Sb", "quadrupole_coupling_size_MHz": 28.2, "highest_NQR_line_MHz": 8.45}}}, "ground_state": {"method": "r²SCAN", "program": "dft", "energy_above_hull_meV_per_atom": 0, "magnetic_order": "antiferromagnetic", "kind_of_order_is_decided_in_this_method": false}, "notes_on_the_results": {"notes": ["By Löwdin's projections, Sb1's p orbital along the axis of Vzz holds 1.25 electrons, and the two across it 1.05 each on average; Sb2's p orbital along the axis of Vzz holds 1.14 electrons, and the two across it 1.16 each on average. These counts move charge from anions to cations, so they compare only between sites with like neighbours, and to about 0.03 electron. In our tests an imbalance of under 0.2 electron followed the gradient poorly.", "At La, Rh1 and Rh2, a coarser mesh of k-points may change the gradient by up to a quarter, or by 0.04 × 10²¹ V/m² where it is small.", "The remaining notes are on the crystal's structure and ground state.", "The magnetic order is undecided, since the lowest states are too close to rank with confidence. DFT often gives a metal weak moments that the real one lacks, so this one's may not be real."]}, "run_times": {"this_property": ["r²SCAN single point with electric field gradients, 2 runs (20 atoms, spin-polarised): 36 s (256 k-points) and 68 s (484 k-points) on 16 vCPUs (AMD EPYC).", "r²SCAN single point (20 atoms, 256 k-points, spin-polarised): 48 s on 16 vCPUs (AMD EPYC).", "Together these used 41 vCPU-minutes."]}}